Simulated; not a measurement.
{"film": "amorphous In–Ga–Zn oxide (In:Ga:Zn = 5:1:3)", "defect": "one added H", "method": "Plane-wave PAW DFT in VASP 6.6.1, with the potentials In_d, Ga_d_GW, Zn, O and H, at 450 eV, in a periodic amorphous cell of about 72 metal atoms, made self-consistent at the one k-point (¼, ¼, ¼). Each run begins with a rough one in PBEsol, which in a charged cell gives a BRMIX warning, as it starts from neutral atoms. Every run is a single point at a structure that r²SCAN relaxed in our DFT code, in a cell that a learned potential had quenched. A defect's structure is a minimum from a search about one site. It needn't be the lowest there, nor its charge the stable one. The cell has one defect for about 100 O, and a uniform background cancels any charge. Its O are matched to the perfect film's by the least movement, which also names any vacant site, and a distance from the defect is from the nearest of that site and its H. r²SCAN and LAK are meta-GGAs, and HSE06 is a screened hybrid. A quadrupole coupling, as NMR sees it, is C_Q = eQV_zz/h, where V_zz is the largest principal value in size of the electric field gradient at the nucleus, with the atoms at rest and no spin. η is that tensor's asymmetry, from 0 to 1, and near 1 the sign of C_Q means little. Q is 2.85783 for ²H, −25.58 for ¹⁷O, 772 for ¹¹⁵In, 107 for ⁷¹Ga and 122 for ⁶⁷Zn, in mb (Pyykkö, Mol. Phys. 116, 1328, 2018), the last good to 8%. The cores are frozen, so their polarisation is left out. The atoms described are any H, any hydroxyl's O, the nearest metal to any H on metal and, where electrons are trapped, the nearby metal or pair of metals whose spheres gain most s electrons in r²SCAN. Beside an H, those must also match the metals that hold the electrons in our DFT code. If that leaves no O or no metal, the most changed one is added, which is that within 4 Å whose 1s level the defect moves most, up or down. In, Ga and Zn count as bonded to O within 2.65, 2.35 and 2.5 Å, and to H within 2.45, 2.2 and 2.25, and H to O within 1.3.", "film's_making": "The film is modelled by 6 cubic, periodic and stoichiometric cells of 168 atoms, with no surface and no hydrogen of their own. A learned potential cooled each from a melt, at 10 K/ps from 1,900 to 700 K, at no pressure. 2 more of this film's cells were dropped for beginning to crystallise. r²SCAN relaxed the cells to zero pressure, though a cube keeps a shear stress of about 1 GPa, and aged them: it put a vacancy (neutral, and +2) or a proton at each O, or a hydride beside each metal atom, relaxed, undid that and relaxed again, and kept any form that was over 0.04 eV lower with no O–O or metal–metal bond. A wider search can still find lower ones. A sputtered or ALD film isn't made so, and its structure may differ.", "known_errors": "Against PySCF's r²SCAN with all electrons in 11 small molecules, the gradients at In, Ga and Zn were on average 10 to 12% too small with the usual potentials, and 2 to 4% with semicore ones, which free the next s and p shells. With either they were about 4% too small at O, and 3% too large at H. In four cells of amorphous InGaZnO₄, semicore potentials raised In's by 10%, Ga's by 9% and Zn's by 4%. No value here is corrected for that. In five defects' cells with the usual potentials, a cutoff of 600 eV or four k-points moved an element's in r²SCAN by under 1% on average. No larger cell was tried, and no second code has repeated a film.", "lab_check": "Against seven measured couplings of Zn, Ga and O in crystalline oxides and hydroxides, r²SCAN's median miss was 20%, which misses our bar of 15%, LAK's 20% and HSE06's 18%. r²SCAN's were 20 to 26% too small at three Ga, 43% at the one Zn, and up to 17% too large at three O. With semicore potentials, which we tried afterwards, its median miss was 18%. We found none at In or H, or in a film.", "series": "Quadrupole couplings: added H atoms in amorphous In–Ga–Zn oxide (In:Ga:Zn = 5:1:3)", "cell": {"name": "cell 5, site 89", "atoms_with_no_defect": "In40 Ga8 Zn24 O96", "side_Å": 12.97, "film's_density_g/cm³": 6.31}, "charge": "−1", "hydrogen_is": "H on metal", "atoms_within_4_Å_of_the_defect_or_described_below,_by_their_numbers_in_this_cell,_xyz_in_Å": "H 168: 0.00 0.00 0.00; In 5: -0.70 -1.80 0.30; In 22: 1.15 1.25 0.98; O 163: -2.49 -0.50 0.44; O 109: 2.60 -0.10 0.16; Zn 66: -0.29 -0.17 -2.61; O 89: -0.19 -1.91 -1.83; O 91: -0.66 2.21 1.64; O 97: 1.24 -0.09 2.56; O 164: 1.27 -2.70 0.58; Zn 59: -2.18 0.95 1.89; O 148: 1.36 0.88 -2.67; Ga 40: 2.70 0.11 -1.66; O 149: -1.97 0.80 -2.37; O 120: 1.22 2.93 -0.36; Ga 44: -3.22 0.07 -1.20; O 157: -1.00 -2.49 2.34; In 0: 2.76 -1.53 1.67; Zn 54: 0.95 2.81 -2.33; In 23: 1.60 -3.16 -1.55; In 26: -0.54 3.95 0.19", "about_this_form": ["This form came from a search for H on metal, which usually isn't the lowest at this charge: in r²SCAN a hydroxyl beside a metal–metal bond is often lower."], "nuclei": [{"nucleus": "²H of atom 168", "is": "an H on metal", "neighbours_(and_how_many_O_each_metal_has)": "In at 1.96 Å (5 O), In at 1.96 Å (5 O); nearest O at 2.57 and 2.61 Å", "C_Q_MHz": {"r²SCAN": 0.049, "LAK": 0.051, "HSE06": 0.05}, "η": {"r²SCAN": 0.26, "LAK": 0.25, "HSE06": 0.27}}, {"nucleus": "¹⁷O of atom 109", "is": "the most changed O within 4 Å", "neighbours_(and_how_many_O_each_metal_has)": "Ga at 1.83 Å (4 O), In at 2.08 Å (6 O), In at 2.14 Å (5 O), In at 2.34 Å (6 O)", "from_the_defect_Å": 2.61, "in_the_perfect_film": "Ga at 1.82 Å (4 O), In at 2.07 Å (5 O), In at 2.19 Å (6 O)", "moved_from_there_Å": 0.91, "in_the_perfect_film_in_r²SCAN": {"C_Q_MHz": 2.77, "η": 0.24}, "C_Q_MHz": {"r²SCAN": -2.87, "LAK": -2.76, "HSE06": -2.94}, "η": {"r²SCAN": 0.97, "LAK": 0.94, "HSE06": 0.97}}, {"nucleus": "¹¹⁵In of atom 5", "is": "the nearest metal to an H on metal", "neighbours": "O at 2.18, 2.19, 2.19, 2.21 and 2.23 Å; H at 1.96 Å; nearest metal In at 3.05 Å", "from_the_defect_Å": 1.96, "in_the_perfect_film": "O at 2.14, 2.14, 2.15, 2.16 and 2.16 Å; nearest metal In at 3.06 Å", "moved_from_there_Å": 0.22, "in_the_perfect_film_in_r²SCAN": {"C_Q_MHz": 256, "η": 0.12}, "C_Q_MHz": {"r²SCAN": 114, "LAK": 112, "HSE06": 121}, "η": {"r²SCAN": 0.76, "LAK": 0.77, "HSE06": 0.76}}], "other_atoms_within_4_Å": {"columns": "the atom (and its neighbours), its distance from the defect in Å, C_Q in MHz in the perfect film in r²SCAN, the same here in r²SCAN, LAK and HSE06, and η here in r²SCAN", "rows": ["In 22 (5 O and 1 H, was 5 O) 1.96 202 155 154 165 0.85", "O 163 (In2GaZn, was InGaZn) 2.57 3.52 -2.97 -2.85 -3.07 0.90", "Zn 66 (4 O) 2.63 13.2 14.5 14.9 14.7 0.50", "O 89 (In2Zn2) 2.65 1.02 -0.79 -0.70 -0.85 0.85", "O 91 (In3Zn) 2.83 -1.21 -1.54 -1.52 -1.50 0.34", "O 97 (In2Ga) 2.85 -2.70 -2.99 -2.88 3.15 0.99", "O 164 (In4) 3.04 2.44 -2.39 -2.26 -2.52 0.79", "Zn 59 (4 O) 3.04 17.8 -16.1 -16.4 -16.6 0.74", "O 148 (InGaZn2) 3.12 -2.07 -2.50 -2.44 -2.56 0.66", "Ga 40 (4 O) 3.17 -9.8 22.9 22.9 23.6 0.53", "O 149 (GaZn3) 3.19 2.88 3.10 2.95 3.21 0.57", "O 120 (In3Zn) 3.20 -1.78 -1.44 -1.41 -1.50 0.69", "Ga 44 (4 O) 3.44 -9.2 -7.6 -7.4 -7.9 0.26", "O 157 (In3Zn) 3.56 2.53 2.33 2.10 2.55 0.73", "In 0 (6 O) 3.57 -73 139 139 144 0.92", "Zn 54 (4 O) 3.77 -16.3 -14.7 -14.9 -15.5 0.75", "In 23 (6 O) 3.87 114 105 103 111 0.18", "In 26 (5 O) 3.99 -125 109 108 -115 0.97"]}, "run_times": ["r²SCAN ground state, with core levels and field gradients, in VASP, 2 runs (168 to 169 atoms): 445 to 848 s each on 16 vCPUs (AMD EPYC, Intel Xeon).", "LAK ground state, with core levels and field gradients, in VASP (169 atoms): 667 s on 16 vCPUs (Intel Xeon).", "HSE06 ground state, with core levels and field gradients, in VASP (169 atoms): 3,773 s on 16 vCPUs (AMD EPYC)."]}